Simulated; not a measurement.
{"material": "amorphous SiO₂/largely crystalline HfO₂ with an oxide layer of 75% Dy and 25% Y", "family": "dipole layers between amorphous silica and largely crystalline hafnia", "design": {"dopant": "Y", "codopant": "Dy", "share": 75}, "added_cations_1e14_per_cm2": {"Dy": 5.44, "Y": 1.81}, "method": "Learned potentials made this structure. NEP89 quenched the two films, and PET-MAD relaxed them, and then, with every mass set to 25 u, melted the middle of the stack at 5000 K, held it at 3200 K for 4.5 ps, cooled it to 1400 K in 9 ps and then to 100 K, and relaxed it. r²SCAN in our DFT code at 500 eV (PAW, Γ point, dipole correction) then relaxed it for up to 12 steps, towards 0.12 eV/Å. Atoms tagged 0 stayed where the potentials put them, and those tagged 2 moved as one body. The undoped stacks' and crystalline oxides' values were calculated beforehand in our DFT code, with the same PAW files. A threshold shift is the vacuum step of a blank, which is the same stack with a layer of HfO₂, less this stack's. The learned potential is poor for open 4f shells, so it melted Y in place of Dy, and only the DFT relaxation tells the two apart. There Dy is trivalent, with its 4f electrons held in the core, so their levels are left out of the gap.", "check_against_measurements": "This method missed its check: for six elements, differences between mean shifts were 0.32 V off, where 0.25 was allowed and predicting no change gives 0.44. That supports a large change's direction, and not its size. The other quantities are unchecked. Measured with Dy alone, in other stacks: about −0.25 V from a 1 nm cap, of which an unknown share reached the interface (Van Elshocht et al., Journal of Vacuum Science and Technology B 27, 209, 2009). Measured with Y alone, in other stacks: −0.14 V for 0.1 nm of its oxide, and −0.22 V for 0.7 nm (Zheng et al., IEEE Transactions on Electron Devices, 2022).", "limits": "There is no silicon channel, gate metal or fixed charge, and the layer was put at the interface by hand. The potentials have no explicit long-range electrostatics. PET-MAD's energies favour large dipoles more than r²SCAN's do, so it probably exaggerates differences between layers. The slab's free faces can set its gap. The melt's height is fixed by an assumed volume for each oxide, which the added thickness mostly repeats.", "note": "This is one small glass. Its step scatters from glass to glass by 0.6 to 1.2 V, depending on the layer, so only the mean of many is a prediction. A state's shares are as our DFT code divides it among the atoms, and another division would give other shares.", "caution": "Some of these results are doubtful; see the notes after them.", "zero_of_the_shifts": "The blank only adds HfO₂ to HfO₂, which should shift nothing, yet its vacuum step lies 0.26 ± 0.05 V from that of the stack with no layer, for an unknown cause. So the zero of these shifts is unsure by about that much, and those from the blank were mostly more negative than the measured ones.", "threshold_shift_of_all_cells_V": {"mean": -0.321, "standard_error": 0.068, "cells": 128, "mean_from_the_stack_with_no_layer": -0.056}, "r2SCAN": {"vacuum_step_hafnia_less_silica_eV": -0.165, "slab_gap_eV": 4.16, "highest_filled_state_shares": {"Si": 0.0, "O": 0.95, "Hf": 0.04, "Dy": 0.0, "Y": 0.0}, "lowest_empty_state_shares": {"Si": 0.21, "O": 0.62, "Hf": 0.01, "Dy": 0.16, "Y": 0.0}, "threshold_shift_V": -1.083, "largest_force_left_eV_per_angstrom": 0.079, "dopants": {"Dy": {"effective_coordination_number": 4.7, "oxygen_bond_angstrom": 2.228, "share_of_its_oxygens_on_Si": 0.39, "share_of_its_oxygens_on_Hf": 0.65}, "Y": {"effective_coordination_number": 6.11, "oxygen_bond_angstrom": 2.31, "share_of_its_oxygens_on_Si": 0.25, "share_of_its_oxygens_on_Hf": 0.75}}, "Si_O_Si_bridges": 43, "oxygens_on_one_Si": 10, "O_O_bonds": 0}, "structure_from_the_learned_potentials": {"cell_angstrom": [10.5, 10.5, 29.0], "elements": "Si O O O O O O Si O Si O O Si O Si Si O O O O O O O Si O Si Si Si O Si O O Si O Si O O O Si Si O O O O O O Si Si O O O O O O Si Si O O O O O Si Si O O O O Si O Si O Si Hf O O Hf O O Hf Hf Hf O O Hf O O Hf O O O O O O Hf Hf O O Hf O O O O O O O O Hf O O Hf O O Hf Hf O O Hf O O O O O O Hf O Hf O O O Hf O O O Hf Hf Hf Hf O O O O O Hf Hf O Dy O O O Y Dy O Dy O O O O O Dy Dy O O Dy Y", "tags": "11101010101011101001100101010110001111101001011000011100110100110100000121111222111222112121221211121112111222122122121122212111121221212121222211111111111111111111", "positions_angstrom": [[8.15, 3.153, 11.486], [1.691, 9.05, 9.095], [10.315, 2.973, 14.056], [4.388, 4.452, 6.009], [0.961, 7.44, 11.711], [7.135, 4.186, 5.942], [1.615, 8.989, 13.712], [8.097, 5.47, 6.317], [7.77, 1.707, 12.161], [2.338, 1.19, 5.753], [6.172, 1.012, 9.757], [5.652, 2.505, 7.386], [5.869, 7.413, 9.538], [7.124, 6.421, 9.821], [1.638, 7.415, 13.197], [0.326, 8.301, 8.378], [5.962, 5.642, 14.698], [5.387, 7.601, 7.986], [7.51, 8.94, 6.92], [5.875, 10.168, 11.936], [2.248, 3.594, 14.506], [2.685, 3.723, 7.721], [7.8, 0.941, 7.51], [0.464, 3.76, 10.713], [9.202, 10.196, 5.364], [5.554, 10.113, 10.348], [0.176, 9.542, 5.696], [1.302, 2.772, 13.461], [9.549, 5.746, 5.616], [2.542, 10.17, 9.917], [8.862, 7.301, 12.017], [5.148, 8.707, 5.724], [6.307, 1.23, 8.158], [0.181, 9.492, 7.31], [10.096, 6.927, 11.02], [5.738, 7.546, 12.712], [9.882, 7.904, 9.652], [4.622, 6.982, 10.475], [7.355, 5.014, 9.062], [5.132, 10.328, 5.981], [9.668, 2.866, 11.011], [1.743, 5.409, 5.781], [5.978, 4.854, 8.222], [10.417, 5.334, 10.614], [0.517, 6.892, 7.588], [2.9, 1.252, 9.51], [4.516, 6.553, 12.062], [0.481, 6.482, 6.014], [0.49, 7.967, 5.228], [2.345, 2.781, 5.295], [3.814, 0.568, 5.435], [6.546, 8.882, 9.941], [1.908, 10.28, 11.378], [1.472, 3.465, 11.978], [2.765, 4.144, 6.151], [6.256, 7.944, 6.656], [7.5, 3.766, 10.081], [3.193, 7.04, 12.864], [8.501, 5.274, 7.892], [4.073, 9.64, 10.053], [6.557, 0.323, 5.318], [7.849, 10.387, 6.249], [5.72, 9.101, 13.198], [1.782, 1.185, 13.558], [1.267, 0.123, 5.123], [1.109, 3.086, 9.387], [5.297, 0.058, 7.606], [2.272, 2.344, 8.466], [1.971, 1.234, 7.336], [5.749, 4.013, 6.832], [7.004, 6.656, 6.037], [1.23, 10.303, 12.832], [10.047, 2.289, 23.441], [10.267, 0.396, 18.855], [7.455, 4.073, 20.275], [0.706, 5.829, 19.651], [1.967, 5.92, 18.044], [3.649, 4.037, 23.868], [2.206, 7.536, 22.346], [4.797, 5.786, 23.434], [3.173, 7.622, 18.181], [7.4, 2.662, 17.936], [9.941, 7.629, 19.393], [10.045, 5.788, 23.45], [6.047, 5.787, 21.849], [6.089, 0.536, 23.816], [5.637, 6.271, 16.556], [7.266, 5.771, 17.977], [8.897, 7.539, 23.877], [1.983, 7.558, 20.166], [8.9, 0.545, 23.876], [2.048, 0.364, 20.225], [8.898, 4.037, 23.871], [4.796, 9.283, 23.44], [0.661, 9.296, 19.728], [0.796, 9.281, 21.865], [5.064, 0.971, 19.024], [6.434, 2.322, 19.63], [10.305, 2.838, 17.112], [0.84, 4.04, 23.814], [6.975, 7.536, 20.214], [4.664, 6.273, 18.689], [9.912, 4.304, 19.356], [3.324, 9.285, 22.052], [5.962, 0.033, 16.295], [8.73, 0.73, 15.515], [8.763, 7.424, 17.712], [8.576, 2.289, 22.052], [0.84, 0.538, 23.814], [7.462, 7.538, 22.343], [7.224, 9.321, 13.842], [3.648, 7.536, 23.867], [10.048, 9.287, 23.452], [6.212, 5.616, 19.791], [8.575, 9.29, 22.065], [3.321, 5.786, 22.051], [4.512, 0.652, 15.251], [0.803, 2.287, 21.859], [2.984, 0.566, 16.472], [7.314, 0.516, 20.25], [0.795, 5.791, 21.863], [3.327, 2.285, 22.058], [6.09, 4.043, 23.815], [3.234, 0.419, 18.508], [3.649, 0.534, 23.871], [6.216, 9.405, 19.629], [7.525, 7.429, 15.845], [2.377, 2.241, 18.358], [1.947, 4.236, 20.197], [7.463, 0.539, 22.348], [9.546, 9.008, 16.724], [8.574, 5.789, 22.062], [6.088, 7.533, 23.81], [7.651, 9.569, 15.97], [7.46, 4.039, 22.343], [8.753, 4.059, 17.653], [4.796, 2.286, 23.447], [4.431, 4.647, 16.484], [6.05, 2.293, 21.864], [4.76, 5.021, 12.315], [0.839, 7.538, 23.824], [6.05, 9.282, 21.858], [2.211, 4.036, 22.342], [2.212, 0.535, 22.344], [4.212, 7.624, 16.491], [4.431, 4.142, 14.29], [9.908, 5.875, 17.215], [7.951, 4.204, 12.715], [5.471, 2.253, 14.514], [0.407, 4.711, 15.501], [3.392, 4.18, 18.373], [7.258, 8.949, 17.99], [8.058, 2.542, 14.418], [4.473, 9.61, 14.013], [0.889, 6.401, 14.202], [4.31, 9.061, 19.083], [1.835, 9.254, 18.064], [8.567, 4.418, 15.514], [7.796, 6.165, 13.822], [0.102, 0.544, 16.713], [10.139, 10.389, 12.704], [5.063, 3.848, 19.62], [8.319, 9.954, 11.96], [0.6, 2.403, 19.587]]}, "structure_after_r2SCAN": {"cell_angstrom": [10.5, 10.5, 29.0], "elements": "Si O O O O O O Si O Si O O Si O Si Si O O O O O O O Si O Si Si Si O Si O O Si O Si O O O Si Si O O O O O O Si Si O O O O O O Si Si O O O O O Si Si O O O O Si O Si O Si Hf O O Hf O O Hf Hf Hf O O Hf O O Hf O O O O O O Hf Hf O O Hf O O O O O O O O Hf O O Hf O O Hf Hf O O Hf O O O O O O Hf O Hf O O O Hf O O O Hf Hf Hf Hf O O O O O Hf Hf O Dy O O O Y Dy O Dy O O O O O Dy Dy O O Dy Y", "tags": "11101010101011101001100101010110001111101001011000011100110100110100000121111222111222112121221211121112111222122122121122212111121221212121222211111111111111111111", "positions_angstrom": [[8.25, 3.403, 11.612], [1.707, 9.076, 9.077], [10.609, 3.158, 14.243], [4.388, 4.452, 6.009], [1.103, 7.476, 11.598], [7.135, 4.186, 5.942], [1.717, 9.074, 13.596], [8.097, 5.47, 6.317], [7.72, 2.023, 12.292], [2.338, 1.19, 5.753], [6.193, 1.079, 9.748], [5.652, 2.505, 7.386], [5.859, 7.503, 9.538], [7.122, 6.527, 9.766], [1.681, 7.496, 13.122], [0.326, 8.301, 8.378], [6.513, 5.872, 14.589], [5.387, 7.601, 7.986], [7.51, 8.94, 6.92], [5.924, 10.365, 11.896], [2.582, 3.765, 14.39], [2.685, 3.723, 7.721], [7.8, 0.941, 7.51], [0.52, 3.763, 10.707], [9.202, 10.196, 5.364], [5.543, 10.187, 10.346], [0.176, 9.542, 5.696], [1.513, 2.918, 13.488], [9.549, 5.746, 5.616], [2.533, 10.214, 9.908], [9.028, 7.19, 11.991], [5.148, 8.707, 5.724], [6.307, 1.23, 8.158], [0.181, 9.492, 7.31], [10.217, 6.919, 10.97], [5.677, 7.816, 12.674], [9.907, 7.895, 9.633], [4.597, 7.103, 10.458], [7.349, 5.093, 9.078], [5.132, 10.328, 5.981], [9.695, 2.909, 11.044], [1.743, 5.409, 5.781], [5.978, 4.854, 8.222], [10.553, 5.34, 10.534], [0.517, 6.892, 7.588], [2.971, 1.276, 9.471], [4.588, 6.72, 12.057], [0.481, 6.482, 6.014], [0.49, 7.967, 5.228], [2.345, 2.781, 5.295], [3.814, 0.568, 5.435], [6.516, 8.976, 9.889], [1.802, 10.436, 11.308], [1.544, 3.509, 11.953], [2.765, 4.144, 6.151], [6.256, 7.944, 6.656], [7.554, 3.967, 10.213], [3.224, 6.988, 12.929], [8.501, 5.274, 7.892], [4.054, 9.695, 10.135], [6.557, 0.323, 5.318], [7.849, 10.387, 6.249], [5.791, 9.323, 13.183], [1.876, 1.292, 13.555], [1.267, 0.123, 5.123], [1.092, 3.024, 9.38], [5.297, 0.058, 7.606], [2.272, 2.344, 8.466], [1.971, 1.234, 7.336], [5.749, 4.013, 6.832], [7.004, 6.656, 6.037], [1.265, 10.435, 12.827], [10.6, 2.776, 23.218], [10.754, 0.81, 18.692], [7.994, 4.542, 19.938], [1.173, 6.29, 19.407], [2.446, 6.349, 17.782], [4.202, 4.525, 23.644], [2.76, 8.024, 22.123], [5.35, 6.273, 23.21], [3.644, 8.059, 17.941], [7.751, 3.121, 17.64], [10.427, 8.126, 19.304], [10.598, 6.275, 23.226], [6.6, 6.274, 21.626], [6.642, 1.023, 23.592], [6.113, 6.647, 16.365], [7.702, 6.215, 17.823], [9.45, 8.027, 23.653], [2.506, 7.999, 19.928], [9.454, 1.032, 23.652], [2.566, 0.83, 20.006], [9.451, 4.524, 23.648], [5.349, 9.771, 23.216], [1.185, 9.736, 19.542], [1.35, 9.769, 21.641], [5.547, 1.375, 18.869], [6.879, 2.765, 19.408], [10.707, 3.26, 17.188], [1.393, 4.527, 23.591], [7.521, 8.01, 19.968], [5.118, 6.728, 18.512], [10.441, 4.689, 19.426], [3.878, 9.772, 21.829], [6.238, 0.332, 16.164], [9.007, 1.102, 15.481], [9.175, 7.905, 17.7], [9.129, 2.777, 21.829], [1.394, 1.026, 23.591], [8.015, 8.026, 22.119], [7.31, 9.61, 13.77], [4.202, 8.024, 23.643], [10.601, 9.775, 23.228], [6.651, 6.098, 19.602], [9.128, 9.778, 21.842], [3.874, 6.274, 21.827], [4.838, 1.016, 15.105], [1.356, 2.774, 21.635], [3.329, 1.037, 16.3], [7.825, 1.012, 20.028], [1.348, 6.278, 21.639], [3.881, 2.773, 21.834], [6.643, 4.53, 23.591], [3.708, 0.846, 18.299], [4.202, 1.022, 23.647], [6.659, 9.914, 19.46], [7.979, 7.803, 15.764], [2.935, 2.704, 18.186], [2.476, 4.736, 19.987], [8.016, 1.027, 22.124], [9.946, 9.392, 16.592], [9.127, 6.277, 21.838], [6.642, 8.02, 23.587], [7.975, 9.922, 15.835], [8.013, 4.527, 22.119], [9.154, 4.536, 17.84], [5.349, 2.774, 23.223], [4.827, 5.083, 16.34], [6.603, 2.78, 21.64], [5.008, 5.218, 12.246], [1.392, 8.026, 23.601], [6.603, 9.77, 21.634], [2.764, 4.523, 22.118], [2.765, 1.023, 22.12], [4.715, 8.018, 16.263], [4.777, 4.473, 14.239], [10.375, 6.275, 17.405], [8.312, 4.419, 12.857], [5.854, 2.645, 14.531], [0.824, 4.899, 15.618], [3.878, 4.641, 18.253], [7.691, 9.434, 17.835], [8.23, 3.004, 14.721], [4.565, 9.932, 13.965], [0.792, 6.573, 14.121], [4.786, 9.494, 18.858], [2.316, 9.688, 17.847], [9.07, 4.851, 15.628], [8.522, 6.382, 13.972], [0.443, 0.942, 16.549], [10.169, 10.514, 12.801], [5.549, 4.316, 19.508], [8.312, 10.525, 11.973], [1.148, 2.827, 19.394]]}, "notes_on_the_results": {"known_limit": "Where our DFT code holds a lanthanide's 4f shell in the core, it uses pslibrary's PAW files with an added f projector. That projector was set by agreement with VASP, so a repeat in VASP isn't wholly independent. "}, "run_times": ["melt and quench of 2 cells with the learned potential PET-MAD, 64 runs (164 atoms): 2,912 to 4,964 s each on 4 vCPUs (AMD EPYC, Intel Xeon).", "r²SCAN relaxation in our DFT code, 128 runs (164 atoms): 131 to 1,145 s each on 16 vCPUs (AMD EPYC, Intel Xeon).", "HSE06 single point in our DFT code, 4 runs (164 atoms): 548 to 1,209 s each on 16 vCPUs (AMD EPYC, Intel Xeon)."]}